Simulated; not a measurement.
{"material": "amorphous SiO₂/largely crystalline HfO₂ with an oxide layer of 50% Hg and 50% Mo", "family": "dipole layers between amorphous silica and largely crystalline hafnia", "design": {"dopant": "Mo", "codopant": "Hg", "share": 50}, "added_cations_1e14_per_cm2": {"Hg": 3.63, "Mo": 3.63}, "method": "Learned potentials made this structure. NEP89 quenched the two films, and PET-MAD relaxed them, and then, with every mass set to 25 u, melted the middle of the stack at 5000 K, held it at 3200 K for 4.5 ps, cooled it to 1400 K in 9 ps and then to 100 K, and relaxed it. r²SCAN at 500 eV (PAW, Γ point, dipole correction) then relaxed it for up to 12 steps, towards 0.12 eV/Å. Atoms tagged 0 stayed where the potentials put them, and those tagged 2 moved as one body. The undoped stacks' and crystalline oxides' values were calculated beforehand in the DFT code, with the same PAW files. A threshold shift is the vacuum step of a blank, which is the same stack with a layer of HfO₂, less this stack's.", "check_against_measurements": "This method missed its check: for six elements, differences between mean shifts were 0.32 V off, where 0.25 was allowed and predicting no change gives 0.44. That supports a large change's direction, and not its size. The other quantities are unchecked. No measured shift was compared for Hg. No measured shift was compared for Mo.", "limits": "There is no silicon channel, gate metal or fixed charge, and the layer was put at the interface by hand. The potentials have no explicit long-range electrostatics. PET-MAD's energies favour large dipoles more than r²SCAN's do, so it probably exaggerates differences between layers. The slab's free faces can set its gap. The melt's height is fixed by an assumed volume for each oxide, which the added thickness mostly repeats.", "note": "This is one small glass. Its step scatters from glass to glass by 0.6 to 1.2 V, depending on the layer, so only the mean of many is a prediction. A state's shares are as the DFT code divides it among the atoms, and another division would give other shares.", "zero_of_the_shifts": "The blank only adds HfO₂ to HfO₂, which should shift nothing, yet its vacuum step lies 0.26 ± 0.05 V from that of the stack with no layer, for an unknown cause. So the zero of these shifts is unsure by about that much, and those from the blank were mostly more negative than the measured ones.", "threshold_shift_of_all_cells_V": {"mean": -0.669, "standard_error": 0.073, "cells": 98, "mean_from_the_stack_with_no_layer": -0.416}, "r2SCAN": {"vacuum_step_hafnia_less_silica_eV": -1.042, "slab_gap_eV": 2.504, "highest_filled_state_shares": {"O": 0.95, "Si": 0.0, "Hf": 0.05, "Hg": 0.0, "Mo": 0.0}, "lowest_empty_state_shares": {"O": 0.41, "Si": 0.0, "Hf": 0.02, "Hg": 0.14, "Mo": 0.43}, "threshold_shift_V": 0.275, "largest_force_left_eV_per_angstrom": 0.06, "dopants": {"Hg": {"effective_coordination_number": 2.05, "oxygen_bond_angstrom": 2.013, "share_of_its_oxygens_on_Si": 0.57, "share_of_its_oxygens_on_Hf": 0.29}, "Mo": {"effective_coordination_number": 3.74, "oxygen_bond_angstrom": 1.768, "share_of_its_oxygens_on_Si": 0.13, "share_of_its_oxygens_on_Hf": 0.47}}, "Si_O_Si_bridges": 45, "oxygens_on_one_Si": 6, "O_O_bonds": 0}, "structure_from_the_learned_potentials": {"cell_angstrom": [10.5, 10.5, 30.0], "elements": "O Si Si O O Si Si O O Si O O O O O O Si Si O O O O O Si O O O O O Si O O Si Si Si O O O O O Si O Si O O Si O Si O O O O O O Si Si Si O Si O Si O O O O O Si Si Si O O O O O Hf O O O O O Hf O Hf O Hf O O O O Hf O O O O O Hf O Hf Hf O Hf O O Hf Hf O O O O Hf O O Hf O O Hf Hf O Hf Hf O Hf Hf O O O Hf O O O O Hf O Hf O O Hf Hf O O O O O O O O Hg O Hg O O O O O O Hg O Hg O O Mo O Mo O O Mo Mo O", "tags": "100010010110110111110011000011111010011100101100100110011100101100100111222212212121221211222221122221211212112212211212111111212112211222111111111111111111111111111111", "positions_angstrom": [[3.611, 3.957, 9.395], [0.858, 0.258, 6.588], [0.683, 7.931, 6.24], [0.767, 7.976, 7.87], [6.72, 1.789, 10.403], [5.648, 7.048, 6.494], [1.409, 3.101, 6.653], [7.662, 0.388, 15.707], [6.904, 7.275, 5.442], [3.045, 10.384, 10.459], [1.738, 7.529, 12.485], [8.52, 2.298, 8.115], [7.542, 2.651, 12.744], [4.995, 2.985, 12.18], [2.857, 6.079, 7.96], [5.829, 0.649, 12.802], [0.836, 3.824, 13.725], [6.246, 2.001, 11.993], [10.262, 6.18, 11.233], [2.118, 5.883, 10.417], [10.346, 3.455, 6.395], [1.143, 9.414, 5.706], [10.312, 1.094, 11.566], [9.74, 10.083, 11.445], [4.306, 6.373, 5.839], [8.108, 4.556, 6.894], [7.948, 8.412, 7.527], [8.141, 2.042, 5.642], [8.143, 10.219, 11.233], [7.782, 2.693, 9.542], [7.957, 5.15, 11.763], [3.303, 1.217, 9.536], [7.221, 8.92, 10.941], [8.178, 8.204, 5.906], [5.097, 9.742, 12.494], [1.36, 10.481, 8.111], [1.685, 6.778, 5.712], [1.694, 2.782, 10.832], [6.48, 9.232, 9.54], [4.413, 9.841, 11.048], [8.206, 0.493, 6.196], [6.148, 6.028, 7.643], [8.615, 3.672, 12.105], [6.993, 0.261, 7.291], [1.58, 4.972, 12.843], [1.284, 6.121, 11.754], [1.627, 2.932, 8.24], [8.802, 3.104, 6.719], [10.24, 9.361, 10.054], [5.395, 8.51, 7.224], [6.852, 3.969, 9.145], [8.955, 3.154, 10.582], [2.294, 9.094, 9.83], [9.749, 0.4, 6.71], [2.838, 5.842, 6.366], [2.6, 2.694, 9.496], [8.734, 6.183, 10.743], [8.151, 7.642, 10.929], [6.639, 9.308, 7.959], [1.596, 1.596, 6.02], [1.286, 1.66, 11.923], [2.412, 4.269, 6.08], [6.263, 8.657, 12.224], [7.701, 3.284, 15.857], [9.667, 7.594, 5.717], [8.064, 9.692, 5.201], [3.356, 5.601, 9.426], [0.899, 9.18, 8.961], [7.376, 5.182, 8.211], [8.503, 5.882, 9.159], [9.81, 3.807, 13.149], [4.688, 6.282, 10.046], [4.541, 6.514, 22.988], [4.21, 8.263, 24.798], [3.062, 10.014, 24.373], [7.019, 4.764, 24.752], [8.399, 4.686, 20.85], [9.464, 8.267, 24.796], [7.062, 10.017, 22.793], [6.142, 1.467, 17.579], [0.398, 1.264, 23.266], [8.464, 8.205, 20.976], [5.655, 4.763, 23.274], [5.918, 8.215, 21.124], [3.065, 3.014, 24.37], [1.767, 4.769, 24.749], [5.887, 4.843, 21.125], [7.068, 6.508, 22.791], [6.04, 9.856, 19.19], [7.388, 9.958, 20.685], [4.538, 3.014, 22.98], [4.536, 10.017, 22.988], [9.789, 6.518, 22.983], [1.766, 1.264, 24.739], [9.463, 4.769, 24.799], [2.132, 10.067, 20.631], [7.405, 6.406, 16.628], [8.318, 6.514, 24.376], [5.653, 1.266, 23.277], [9.461, 1.26, 24.794], [8.316, 3.015, 24.381], [9.992, 9.31, 12.841], [1.813, 3.018, 22.786], [1.925, 3.065, 20.592], [4.524, 4.854, 19.428], [7.068, 3.015, 22.794], [0.709, 1.23, 21.11], [9.789, 3.018, 22.99], [2.246, 0.367, 11.801], [9.978, 1.054, 19.365], [9.782, 10.014, 22.978], [7.022, 8.264, 24.744], [9.864, 4.843, 19.454], [1.813, 10.011, 22.785], [1.817, 6.514, 22.786], [7.124, 3.064, 20.656], [7.276, 6.501, 20.656], [4.207, 1.269, 24.798], [4.629, 8.234, 19.484], [3.065, 6.513, 24.374], [0.639, 4.763, 21.126], [4.863, 1.062, 19.347], [2.057, 6.549, 20.695], [3.161, 4.74, 20.925], [5.026, 8.123, 17.144], [0.647, 6.48, 19.277], [0.404, 4.768, 23.271], [3.551, 9.968, 19.045], [1.769, 8.266, 24.743], [8.4, 1.394, 20.629], [7.994, 3.341, 18.664], [8.316, 10.013, 24.375], [7.019, 1.268, 24.753], [9.919, 8.222, 19.482], [3.21, 8.313, 20.956], [4.209, 4.76, 24.793], [0.402, 8.268, 23.268], [5.651, 8.265, 23.274], [9.905, 8.015, 17.276], [3.198, 1.428, 20.556], [8.644, 6.543, 19.094], [8.74, 9.89, 19.149], [4.791, 5.001, 17.197], [5.927, 1.144, 21.093], [9.688, 6.554, 14.964], [2.925, 3.535, 18.705], [8.911, 10.116, 14.327], [4.118, 9.219, 13.674], [6.335, 9.583, 16.448], [0.69, 8.284, 21.125], [5.345, 6.387, 14.878], [5.47, 3.033, 19.451], [9.4, 1.48, 17.412], [0.314, 2.99, 19.258], [3.396, 6.6, 19.126], [5.168, 4.819, 11.386], [0.97, 4.093, 15.275], [1.992, 3.775, 16.935], [2.717, 7.109, 15.156], [9.983, 5.027, 17.32], [5.582, 6.424, 16.538], [1.436, 9.429, 14.769], [7.765, 2.233, 17.173], [5.908, 6.495, 19.13], [1.403, 2.33, 13.374], [2.462, 8.327, 14.013], [9.292, 6.5, 16.603], [0.758, 9.971, 19.163]]}, "structure_after_r2SCAN": {"cell_angstrom": [10.5, 10.5, 30.0], "elements": "O Si Si O O Si Si O O Si O O O O O O Si Si O O O O O Si O O O O O Si O O Si Si Si O O O O O Si O Si O O Si O Si O O O O O O Si Si Si O Si O Si O O O O O Si Si Si O O O O O Hf O O O O O Hf O Hf O Hf O O O O Hf O O O O O Hf O Hf Hf O Hf O O Hf Hf O O O O Hf O O Hf O O Hf Hf O Hf Hf O Hf Hf O O O Hf O O O O Hf O Hf O O Hf Hf O O O O O O O O Hg O Hg O O O O O O Hg O Hg O O Mo O Mo O O Mo Mo O", "tags": "100010010110110111110011000011111010011100101100100110011100101100100111222212212121221211222221122221211212112212211212111111212112211222111111111111111111111111111111", "positions_angstrom": [[3.533, 3.997, 9.498], [0.858, 0.258, 6.588], [0.683, 7.931, 6.24], [0.767, 7.976, 7.87], [6.722, 1.818, 10.422], [5.648, 7.048, 6.494], [1.409, 3.101, 6.653], [7.558, 0.327, 15.571], [6.904, 7.275, 5.442], [3.029, 10.406, 10.468], [1.742, 7.638, 12.478], [8.52, 2.298, 8.115], [7.611, 2.658, 12.738], [5.062, 3.057, 12.242], [2.857, 6.079, 7.96], [5.844, 0.702, 12.817], [0.903, 3.908, 13.634], [6.286, 2.047, 12.017], [10.254, 6.303, 11.218], [2.101, 6.062, 10.374], [10.346, 3.455, 6.395], [1.143, 9.414, 5.706], [10.261, 1.053, 11.732], [9.707, 10.052, 11.456], [4.306, 6.373, 5.839], [8.108, 4.556, 6.894], [7.948, 8.412, 7.527], [8.141, 2.042, 5.642], [8.122, 10.221, 11.204], [7.788, 2.698, 9.541], [7.993, 5.15, 11.735], [3.286, 1.254, 9.569], [7.177, 8.937, 10.933], [8.178, 8.204, 5.906], [5.095, 9.808, 12.513], [1.36, 10.481, 8.111], [1.685, 6.778, 5.712], [1.569, 2.739, 10.808], [6.439, 9.258, 9.534], [4.403, 9.899, 11.073], [8.206, 0.493, 6.196], [6.148, 6.028, 7.643], [8.66, 3.681, 12.074], [6.993, 0.261, 7.291], [1.625, 5.044, 12.725], [1.281, 6.252, 11.722], [1.627, 2.932, 8.24], [8.802, 3.104, 6.719], [10.245, 9.39, 10.054], [5.395, 8.51, 7.224], [6.852, 3.969, 9.145], [8.985, 3.141, 10.557], [2.299, 9.11, 9.828], [9.749, 0.4, 6.71], [2.838, 5.842, 6.366], [2.548, 2.712, 9.527], [8.731, 6.212, 10.727], [8.061, 7.634, 10.89], [6.639, 9.308, 7.959], [1.596, 1.596, 6.02], [1.245, 1.651, 11.958], [2.412, 4.269, 6.08], [6.24, 8.704, 12.239], [7.627, 3.238, 15.598], [9.667, 7.594, 5.717], [8.064, 9.692, 5.201], [3.337, 5.648, 9.441], [0.899, 9.18, 8.961], [7.376, 5.182, 8.211], [8.514, 5.878, 9.147], [9.877, 3.845, 13.079], [4.692, 6.299, 10.041], [4.452, 6.459, 22.704], [4.122, 8.209, 24.514], [2.974, 9.959, 24.089], [6.931, 4.709, 24.468], [8.315, 4.643, 20.57], [9.375, 8.212, 24.512], [6.974, 9.963, 22.509], [6.046, 1.464, 17.328], [0.31, 1.209, 22.982], [8.368, 8.161, 20.67], [5.566, 4.708, 22.99], [5.825, 8.169, 20.832], [2.976, 2.959, 24.086], [1.679, 4.715, 24.465], [5.8, 4.817, 20.845], [6.98, 6.453, 22.507], [5.918, 9.828, 18.901], [7.28, 9.917, 20.393], [4.45, 2.959, 22.696], [4.448, 9.962, 22.704], [9.701, 6.463, 22.699], [1.677, 1.209, 24.455], [9.374, 4.715, 24.515], [2.023, 10.008, 20.352], [7.253, 6.37, 16.293], [8.23, 6.46, 24.092], [5.565, 1.212, 22.993], [9.372, 1.205, 24.51], [8.228, 2.96, 24.097], [9.904, 9.164, 12.79], [1.724, 2.963, 22.502], [1.836, 2.988, 20.335], [4.454, 4.791, 19.183], [6.98, 2.96, 22.51], [0.606, 1.178, 20.819], [9.7, 2.963, 22.706], [2.207, 0.362, 11.806], [9.878, 1.008, 19.065], [9.694, 9.96, 22.694], [6.933, 8.209, 24.46], [9.77, 4.782, 19.163], [1.724, 9.956, 22.501], [1.729, 6.459, 22.502], [7.069, 3.009, 20.388], [7.184, 6.457, 20.364], [4.119, 1.214, 24.514], [4.512, 8.194, 19.216], [2.976, 6.458, 24.09], [0.545, 4.708, 20.837], [4.734, 1.057, 19.089], [1.949, 6.487, 20.407], [3.059, 4.674, 20.638], [4.88, 8.083, 16.932], [0.546, 6.423, 18.979], [0.315, 4.714, 22.987], [3.435, 9.934, 18.787], [1.681, 8.211, 24.459], [8.32, 1.336, 20.358], [7.942, 3.257, 18.405], [8.228, 9.959, 24.091], [6.93, 1.214, 24.469], [9.812, 8.178, 19.179], [3.101, 8.253, 20.678], [4.121, 4.705, 24.509], [0.314, 8.213, 22.984], [5.562, 8.211, 22.99], [9.769, 7.965, 16.978], [3.112, 1.354, 20.363], [8.54, 6.484, 18.793], [8.628, 9.854, 18.848], [4.687, 4.92, 16.961], [5.839, 1.088, 20.811], [9.575, 6.479, 14.702], [2.957, 3.291, 18.484], [8.851, 10.008, 14.276], [4.115, 9.318, 13.708], [6.198, 9.552, 16.305], [0.588, 8.23, 20.828], [5.066, 6.378, 14.686], [5.428, 2.994, 19.211], [9.35, 1.443, 17.105], [0.26, 2.945, 18.957], [3.302, 6.528, 18.86], [5.164, 4.859, 11.396], [1.074, 4.277, 15.155], [2.019, 3.706, 16.771], [2.518, 7.416, 15.232], [9.841, 4.962, 17.034], [5.427, 6.384, 16.328], [1.381, 9.749, 14.589], [7.689, 2.166, 16.894], [5.816, 6.451, 18.826], [1.473, 2.4, 13.358], [2.39, 8.539, 13.984], [9.148, 6.436, 16.334], [0.648, 9.925, 18.874]]}, "run_times": ["melt and quench of 2 cells with the learned potential PET-MAD, 64 runs (168 atoms): 3,523 to 6,731 s each on 4 vCPUs (AMD EPYC, Intel Xeon).", "r²SCAN relaxation, 121 runs (168 atoms): 166 to 1,417 s each on 16 vCPUs (AMD EPYC, Intel Xeon).", "HSE06 single point, 3 runs (168 atoms): 482 to 1,076 s each on 16 vCPUs (AMD EPYC, Intel Xeon)."]}